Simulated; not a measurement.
{"formula": "MgHfN2", "space_group": "I4_1/amd", "property": "band gap", "method": {"name": "HSE06, without phonons or spin–orbit coupling, but for the values that name the coupling", "program": "dft", "known_error": "In our tests on 150 semiconductors to which it gave 1 to 4 eV, HSE06 missed the measured gap by 0.3 eV on average, and was up to about 1 eV too narrow in ionic ones."}, "notes": ["The change that spin–orbit coupling makes to the gap is from HSE06 made self-consistent with it.", "In our tests on 16 gaps under 4 eV, HSE06 with the coupling was 0.2 eV narrower than measured on average, and it can be 1 eV narrower in an ionic crystal."], "values": {"band_gap_eV": 1.78, "gap_type": "direct", "valence_top_at": "Γ", "conduction_bottom_at": "Γ", "least_direct_gap_eV": 1.78, "band_gap_with_spin_orbit_eV": 1.72, "least_direct_gap_with_spin_orbit_eV": 1.72}, "structure": {"origin_choice": 2, "cell": {"a": 4.418, "c": 9.143}, "sites": [["Mg", "4a", 0, 0.75, 0.125], ["Hf", "4b", 0, 0.25, 0.375], ["N", "8e", 0, 0.25, 0.1353]], "relaxed_in": "r²SCAN", "starting_structure": "a calculated one from the Open Quantum Materials Database"}, "ground_state": {"method": "r²SCAN", "program": "dft", "energy_above_hull_meV_per_atom": 0, "band_gap_eV": 1.19, "band_gap_with_spin_orbit_eV": 1.13, "magnetic_order": "none"}, "run_times": {"this_property": ["HSE06 single point, 2 runs (8 atoms): 8 s (75 k-points) and 15 s (6×6×6 k-mesh) on 16 vCPUs (AMD EPYC).", "HSE06+SOC single point (8 atoms, 75 k-points): 45 s on 16 vCPUs (AMD EPYC).", "Together these used 18 vCPU-minutes."]}}